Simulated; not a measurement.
{"series": "Responses to fields and strains: Fluorite oxides with 2 Gd on cation sites and 1 anion vacancy, in a cell of 32 formula units, as a (111) film at -3% strain", "what_changes": "the host", "about": "These values are gathered from the members' own records, and the series may have further members that aren't given here. A pair of members is compared in the methods that have both. The methods disagree on it if two put it in opposite orders, each by more than any stated margin, and it's otherwise too close to tell if one is within that margin. Signs are counted likewise. A percentage is null where the mean size is within the margin. Agreement between methods doesn't show that they're right.", "quantities": [{"quantity": "the polar phase's static permittivity normal to the film", "methods_and_checks": ["DFT, for one domain at 0 K, from structures that the learned potential PET-MAD proposed. Each functional has its own relaxations. Against measurements, the static permittivity of stress-free cells in r²SCAN+rVV10 had errors of −31 to +145% (8 values) in HfO2 and its alloys and −11 to +27% (6 values) in ZrO2 and its alloys."], "members": [{"member": "Hf0.5Zr0.5O2", "r²SCAN+rVV10": 23.8, "r²SCAN": 24.9, "PBEsol": 25.3, "LDA": 24.0}, {"member": "HfO2", "r²SCAN+rVV10": 22.0, "r²SCAN": 23.0, "PBEsol": 23.4, "LDA": 22.0}, {"member": "ZrO2", "note": "No value in r²SCAN+rVV10. It relaxed to a structure nearer to the tetragonal phase."}], "agreement": {"margin": 0.2, "all methods": {"on_each_member's_sign": {"agree": 2, "disagree": 0}, "on_each_pair's_order": {"agree": 1, "disagree": 0}}, "r²SCAN against r²SCAN+rVV10": {"on_each_member's_sign": {"agree": 2, "disagree": 0}, "on_each_pair's_order": {"agree": 1, "disagree": 0}, "mean_difference": 1.05, "mean_absolute_difference_as_percent_of_the_mean_size": 4.6, "mean_absolute_difference_in_changes_between_members_as_percent_of_their_mean_size": 5.6}, "PBEsol against r²SCAN+rVV10": {"on_each_member's_sign": {"agree": 2, "disagree": 0}, "on_each_pair's_order": {"agree": 1, "disagree": 0}, "mean_difference": 1.45, "mean_absolute_difference_as_percent_of_the_mean_size": 6.3, "mean_absolute_difference_in_changes_between_members_as_percent_of_their_mean_size": 5.6}, "LDA against r²SCAN+rVV10": {"on_each_member's_sign": {"agree": 2, "disagree": 0}, "on_each_pair's_order": {"agree": 1, "disagree": 0}, "mean_difference": 0.1, "mean_absolute_difference_as_percent_of_the_mean_size": 0.4, "mean_absolute_difference_in_changes_between_members_as_percent_of_their_mean_size": 11.1}}}, {"quantity": "the polar phase's e33, in C/m²", "methods_and_checks": ["DFT, for one domain at 0 K, from structures that the learned potential PET-MAD proposed. Each functional has its own relaxations. Signs are for an axis along the polarisation, as counted from the fluorite structure. This quantity wasn't checked against measurements in HfO2 or ZrO2."], "members": [{"member": "Hf0.5Zr0.5O2", "r²SCAN+rVV10": -2.43, "r²SCAN": -2.04, "PBEsol": -2.29, "LDA": -2.9}, {"member": "HfO2", "r²SCAN+rVV10": -2.07, "r²SCAN": -1.78, "PBEsol": -1.95, "LDA": -2.29}, {"member": "ZrO2", "note": "No value in r²SCAN+rVV10. It relaxed to a structure nearer to the tetragonal phase."}], "agreement": {"margin": 0.015, "all methods": {"on_each_member's_sign": {"agree": 2, "disagree": 0}, "on_each_pair's_order": {"agree": 1, "disagree": 0}}, "r²SCAN against r²SCAN+rVV10": {"on_each_member's_sign": {"agree": 2, "disagree": 0}, "on_each_pair's_order": {"agree": 1, "disagree": 0}, "mean_difference": 0.34, "mean_absolute_difference_as_percent_of_the_mean_size": 15.1, "mean_absolute_difference_in_changes_between_members_as_percent_of_their_mean_size": 27.8}, "PBEsol against r²SCAN+rVV10": {"on_each_member's_sign": {"agree": 2, "disagree": 0}, "on_each_pair's_order": {"agree": 1, "disagree": 0}, "mean_difference": 0.13, "mean_absolute_difference_as_percent_of_the_mean_size": 5.8, "mean_absolute_difference_in_changes_between_members_as_percent_of_their_mean_size": 5.6}, "LDA against r²SCAN+rVV10": {"on_each_member's_sign": {"agree": 2, "disagree": 0}, "on_each_pair's_order": {"agree": 1, "disagree": 0}, "mean_difference": -0.345, "mean_absolute_difference_as_percent_of_the_mean_size": 15.3, "mean_absolute_difference_in_changes_between_members_as_percent_of_their_mean_size": 69.4}}}, {"quantity": "the polar phase's d33 with its plane clamped, in pm/V", "methods_and_checks": ["DFT, for one domain at 0 K, from structures that the learned potential PET-MAD proposed. Each functional has its own relaxations. Signs are for an axis along the polarisation, as counted from the fluorite structure. This quantity wasn't checked against measurements in HfO2 or ZrO2."], "members": [{"member": "Hf0.5Zr0.5O2", "r²SCAN+rVV10": -5.68, "r²SCAN": -6.45, "PBEsol": -5.61, "LDA": -5.39}, {"member": "HfO2", "r²SCAN+rVV10": -4.36, "r²SCAN": -5.07, "PBEsol": -4.37, "LDA": -3.72}, {"member": "ZrO2", "note": "No value in r²SCAN+rVV10. It relaxed to a structure nearer to the tetragonal phase."}], "agreement": {"margin": 0.05, "all methods": {"on_each_member's_sign": {"agree": 2, "disagree": 0}, "on_each_pair's_order": {"agree": 1, "disagree": 0}}, "r²SCAN against r²SCAN+rVV10": {"on_each_member's_sign": {"agree": 2, "disagree": 0}, "on_each_pair's_order": {"agree": 1, "disagree": 0}, "mean_difference": -0.74, "mean_absolute_difference_as_percent_of_the_mean_size": 14.7, "mean_absolute_difference_in_changes_between_members_as_percent_of_their_mean_size": 4.5}, "PBEsol against r²SCAN+rVV10": {"on_each_member's_sign": {"agree": 2, "disagree": 0}, "on_each_pair's_order": {"agree": 1, "disagree": 0}, "mean_difference": 0.03, "mean_absolute_difference_as_percent_of_the_mean_size": 0.8, "mean_absolute_difference_in_changes_between_members_as_percent_of_their_mean_size": 6.1}, "LDA against r²SCAN+rVV10": {"on_each_member's_sign": {"agree": 2, "disagree": 0}, "on_each_pair's_order": {"agree": 1, "disagree": 0}, "mean_difference": 0.465, "mean_absolute_difference_as_percent_of_the_mean_size": 9.3, "mean_absolute_difference_in_changes_between_members_as_percent_of_their_mean_size": 26.5}}}, {"quantity": "the tetragonal phase's static permittivity normal to the film, with its fourfold axis at about 55° to the film's normal", "methods_and_checks": ["DFT, for one domain at 0 K, from structures that the learned potential PET-MAD proposed. Each functional has its own relaxations. Against measurements, the static permittivity of stress-free cells in r²SCAN+rVV10 had errors of −31 to +145% (8 values) in HfO2 and its alloys and −11 to +27% (6 values) in ZrO2 and its alloys."], "members": [{"member": "Hf0.5Zr0.5O2", "note": "In every method the tetragonal cell has distorted with the cell's own period, and only 19 to 69% of the Hf and Zr that could have eight bonds keep them. That can halve its permittivity.", "r²SCAN+rVV10": 26.8, "PBEsol": 26.4, "LDA": 38.6}, {"member": "HfO2", "note": "In every method the tetragonal cell has distorted with the cell's own period, and only 4 to 11% of the Hf and Zr that could have eight bonds keep them. That can halve its permittivity.", "r²SCAN+rVV10": 24.5, "r²SCAN": 22.3, "PBEsol": 21.1, "LDA": 25.4}, {"member": "ZrO2", "note": "In r²SCAN+rVV10, r²SCAN and PBEsol the tetragonal cell has distorted with the cell's own period, and only 11 to 19% of the Hf and Zr that could have eight bonds keep them. That can halve its permittivity. The other methods are in a less distorted form.", "r²SCAN+rVV10": 23.3, "r²SCAN": 21.4, "PBEsol": 21.8, "LDA": 31.5}], "agreement": {"margin": 0.3, "all methods": {"on_each_member's_sign": {"agree": 3, "disagree": 0}, "on_each_pair's_order": {"agree": 2, "disagree": 1}}, "PBEsol against r²SCAN+rVV10": {"on_each_member's_sign": {"agree": 3, "disagree": 0}, "on_each_pair's_order": {"agree": 2, "disagree": 1}, "mean_difference": -1.77, "mean_absolute_difference_as_percent_of_the_mean_size": 7.1, "mean_absolute_difference_in_changes_between_members_as_percent_of_their_mean_size": 85.7}, "LDA against r²SCAN+rVV10": {"on_each_member's_sign": {"agree": 3, "disagree": 0}, "on_each_pair's_order": {"agree": 2, "disagree": 1}, "mean_difference": 6.97, "mean_absolute_difference_as_percent_of_the_mean_size": 28.0, "mean_absolute_difference_in_changes_between_members_as_percent_of_their_mean_size": 311.4}, "r²SCAN against r²SCAN+rVV10": {"on_each_member's_sign": {"agree": 2, "disagree": 0}, "on_each_pair's_order": {"agree": 1, "disagree": 0}, "mean_difference": -2.05, "mean_absolute_difference_as_percent_of_the_mean_size": 8.6, "mean_absolute_difference_in_changes_between_members_as_percent_of_their_mean_size": 25.0}}}]}